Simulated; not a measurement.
{"formula": "Sc3Sb2P", "space_group": "Fddd", "property": "plasma frequency and Fermi velocity", "method": {"name": "r²SCAN", "program": "The DFT code and BoltzTraP2 26.3.1", "known_error": "In our tests on 28 metals, its plasma frequencies missed the measured ones by 13% in the median and were mostly too high, most of all in the magnets Fe and FeSn, at 1.7 and 2.6 times the measured."}, "notes": ["The sums over the Fermi surface are at 300 K, without spin–orbit coupling. The plasma frequency is Drude's, unscreened. All electrons are taken to have one mean free path λ, which isn't calculated. Correlations that make electrons heavier are left out."], "caution": "Some of these results are doubtful; see the notes after them.", "structure": {"origin_choice": 2, "cell": {"a": 8.078, "b": 11.402, "c": 24.028}, "sites": [["Sc", "16e", 0.3503, 0.125, 0.125], ["Sc", "32h", 0.1143, 0.3651, 0.2128], ["Sb", "16g", 0.125, 0.125, 0.3773], ["Sb", "16g", 0.125, 0.125, 0.5446], ["P", "16g", 0.125, 0.125, 0.0415]], "relaxed_in": "r²SCAN", "starting_structure": "a calculated one from the Alexandria database"}, "values": {"plasma_frequency_eV": 2.67, "rms_fermi_velocity_1e5_m_per_s": 6.23, "resistivity_times_mean_free_path_1e-16_ohm_m2": 44.3, "lowest_plasma_frequency_eV": 2.6, "highest_plasma_frequency_eV": 2.77, "resistivity_times_mean_free_path_along_best_axis_1e-16_ohm_m2": 41.3, "resistivity_times_mean_free_path_along_worst_axis_1e-16_ohm_m2": 46.6}, "ground_state": {"method": "r²SCAN", "program": "dft", "energy_above_hull_meV_per_atom": 40, "magnetic_order": "none"}, "notes_on_the_results": {"notes": ["The plasma frequency is 2.77 eV along b, 2.63 along a and 2.60 along c, with a root mean square of 2.67. On their own k-mesh, these sums have 0.16 states per eV and atom at the Fermi level.", "The resistivity times λ is 41.3 × 10⁻¹⁶ Ω m² along b, 45.5 along a and 46.6 along c, with a harmonic mean of 44.3.", "A check of the slopes at some points suggests that the interpolation makes the plasma frequency about 3% too low."]}, "run_times": {"this_property": ["r²SCAN single point with band energies, 26 runs (24 atoms, 96 k-points): from 33 s (bands at 30 k-points) to 6.9 min (bands at 1,020 k-points) on 16 vCPUs (Intel Xeon), summing to 89 min.", "BoltzTraP2, band interpolation and Boltzmann transport, 5 runs (24 atoms, 8 bands): from 3 s (30 irreducible k-points) to 11 s (1,263 irreducible k-points) on 4 vCPUs (Intel Xeon), summing to 27 s.", "BoltzTraP2, band interpolation and Boltzmann transport, 2 runs (24 atoms, 8 bands): 42 s (3,449 irreducible k-points) and 6.1 min (10,205 irreducible k-points) on 32 vCPUs (Intel Xeon).", "Together these used 28 vCPU-hours."]}}